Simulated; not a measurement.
{"formula": "NO3Br", "space_group": "P2_12_12_1", "property": "Seebeck coefficient against doping and temperature", "of": {"carriers": "holes"}, "method": {"name": "Boltzmann equation at a constant relaxation time, on r²SCAN's bands with spin–orbit coupling and without rVV10", "program": "The DFT code and BoltzTraP2 26.3.1", "known_error": "In our only tests with gaps over 1 eV in r²SCAN, on three oxides and TiCoSb, whose gaps reach 2.2 eV, it fell short of all 14 measured coefficients, typically by a third. Our checks add no k-points between the lines that a note describes, so a value can occasionally be off by several times what they show, above all where many bands cross near an edge, as in a supercell."}, "notes": ["Each mass is that of one parabolic band with as many holes and the same conductivity or Seebeck coefficient.", "The values without an axis are for grains of all orientations side by side.", "While one sign of carrier conducts, the coefficient depends on how the relaxation time changes with energy, and not on its length. The second set of values has scattering in proportion to the density of states, which in doped crystals missed measurements by more, nearly always falling short, and sometimes had the wrong sign.", "Doping only moves the Fermi level in the static crystal's bands, which is crude at 10²¹ per cm³. Phonon drag and polarons are left out, and whether the crystal can be so doped or so heated isn't calculated.", "The remaining notes are on the crystal's structure and ground state.", "The gap in r²SCAN+rVV10 is typically 20 to 30% too narrow, by our tests."], "caution": "Some of these results are doubtful; see the notes after them.", "structure": {"cell": {"a": 4.078, "b": 6.507, "c": 11.492}, "sites": [["N", "4a", 0.1722, 0.0131, 0.4719], ["Br", "4a", 0.2394, 0.0202, 0.2308], ["O", "4a", 0.0287, 0.0745, 0.5618], ["O", "4a", 0.0319, 0.0945, 0.3768], ["O", "4a", 0.0988, 0.1008, 0.9669]], "relaxed_in": "r²SCAN+rVV10", "starting_structure": "a calculated one from the Materials Project"}, "values": {"net_doping_per_cm3": [1e+18, 1e+19, 1e+20, 1e+21], "seebeck_coefficient_microvolt_per_K": {"300 K": [584, 387, 200, 74], "600 K": [695, 497, 303, 140], "900 K": [757, 559, 362, 179]}, "seebeck_coefficient_with_scattering_by_density_of_states_microvolt_per_K": {"300 K": [524, 327, 142, 16], "600 K": [616, 418, 224, 60], "900 K": [677, 478, 282, 103]}, "seebeck_coefficient_by_axis_microvolt_per_K": {"a": {"300 K": [579, 382, 196, 77], "600 K": [694, 496, 303, 144], "900 K": [760, 562, 366, 185]}, "b": {"300 K": [578, 381, 194, 70], "600 K": [685, 487, 293, 130], "900 K": [745, 547, 351, 168]}, "c": {"300 K": [591, 394, 207, 77], "600 K": [702, 504, 310, 145], "900 K": [764, 566, 369, 185]}}, "conductivity_over_relaxation_time_1e18_per_ohm_m_s": {"300 K": [0.014, 0.14, 1.4, 11], "600 K": [0.011, 0.11, 1.1, 9.3], "900 K": [0.0091, 0.091, 0.9, 7.9]}, "conductivity_over_relaxation_time_by_axis_1e18_per_ohm_m_s": {"a": {"300 K": [0.0064, 0.064, 0.6, 4.5], "600 K": [0.005, 0.05, 0.49, 4.1], "900 K": [0.004, 0.04, 0.4, 3.5]}, "b": {"300 K": [0.017, 0.17, 1.6, 11], "600 K": [0.013, 0.13, 1.2, 9.7], "900 K": [0.0096, 0.096, 0.94, 8.0]}, "c": {"300 K": [0.019, 0.19, 1.9, 16], "600 K": [0.017, 0.17, 1.6, 14], "900 K": [0.014, 0.14, 1.4, 12]}}, "fermi_level_below_the_valence_band_top_eV": {"300 K": [-0.11, -0.05, 0.02, 0.14], "600 K": [-0.29, -0.17, -0.04, 0.11], "900 K": [-0.49, -0.31, -0.13, 0.07]}, "conductivity_mass_in_electron_masses": {"300 K": [2.0, 2.0, 2.1, 2.7], "600 K": [2.5, 2.5, 2.5, 3.0], "900 K": [3.1, 3.1, 3.1, 3.6]}, "seebeck_mass_in_electron_masses": {"300 K": [2.0, 2.0, 2.1, 2.6], "600 K": [2.4, 2.4, 2.4, 2.8], "900 K": [2.6, 2.6, 2.6, 2.7]}, "highest_power_factor_over_relaxation_time_1e10_W_per_m_K2_s": {"300 K": 6.2, "600 K": 18, "900 K": 25}, "doping_at_that_power_factor_per_cm3": {"300 K": 3e+20, "600 K": 1e+21, "900 K": 1e+21}, "seebeck_coefficient_at_that_power_factor_microvolt_per_K": {"300 K": 127, "600 K": 140, "900 K": 179}, "gap_of_these_bands_eV": 2.44}, "ground_state": {"method": "r²SCAN+rVV10", "program": "dft", "energy_above_hull_meV_per_atom": 39, "magnetic_order": "none"}, "notes_on_the_results": {"notes": ["The bands have a gap of 2.44 eV, against a gap of 2.50 eV without spin–orbit coupling.", "Within 0.3 eV of their top, the valence bands have maxima at Γ (one valley), at the zone-boundary point k = (0, 0, 0.5) (one valley, 0.19 eV lower) and at the zone-boundary point k = (0.5, 0.5, 0) (one valley, 0.23 eV lower). Here k is in the reciprocal axes of the conventional cell. Valleys with a barrier of under 15 meV between them count as one. Where two bands cross, the interpolation can make the crossing look like a valley.", "The sums count the calculated bands' states within 1.2 eV of the band edges, with BoltzTraP2's limit on the Fermi function's argument (fd._FD_XMAX) set to 60. For the second set, our script finds the mean squared velocity at each energy in bins of 0.005 meV, on up to eight randomly shifted k-meshes.", "BoltzTraP2 interpolated the bands from 1,998 k-points that symmetry leaves distinct, and misses further points near the edges by about 1 meV. The crystal's lattice planes lie up to 11.5 Å apart, so each k-point near a band edge was put on a line of 16 across the zone, at right angles to those planes. As a check, the sums were repeated with lines of half as many, and with a Fourier series that is smoother from one line to the next, each time with other random shifts. That changes the given tables of Seebeck coefficients and conductivities by 1% or less, with a coefficient's size taken as at least 86 μV/K and at most 500.", "The highest power factor is sought among the dopings of 10¹⁷ to 10²¹ per cm³ that give the coefficient the carriers' own sign, and leave the Fermi level within 0.5 eV of the gap. At 600 and 900 K it is still rising at one of those limits."]}, "run_times": {"this_property": ["r²SCAN single point, 2 runs (20 atoms): 15 s (30 k-points) and 32 s (120 k-points) on 4 vCPUs (AMD EPYC).", "r²SCAN single point with band energies (20 atoms, 30 k-points, bands at 73 k-points): 13 s on 16 vCPUs (AMD EPYC).", "r²SCAN single point with band energies (20 atoms, 30 k-points, bands at 11 k-points): 16 s on 4 vCPUs (AMD EPYC).", "r²SCAN+SOC single point with band energies, 3 runs (20 atoms, 30 k-points): from 29 s (bands at 36 k-points) to 1.8 min (bands at 253 k-points) on 16 vCPUs (AMD EPYC), summing to 3.1 min.", "r²SCAN+SOC single point with band energies, 7 runs (20 atoms, 30 k-points): from 1.8 min (bands at 232 k-points) to 11 min (bands at 233 k-points) on 16 vCPUs (Intel Xeon), summing to 35 min.", "BoltzTraP2, band interpolation and Boltzmann transport, 3 runs (20 atoms, 32 bands): from 65 s (1,017 irreducible k-points) to 1.7 min (1,998 irreducible k-points) on 4 vCPUs (AMD EPYC), summing to 4.0 min.", "BoltzTraP2, band interpolation and search for valleys (20 atoms, 32 bands, 377 irreducible k-points): 3 s on 4 vCPUs (AMD EPYC).", "Together these used 10 vCPU-hours."]}}